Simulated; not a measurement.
{"material": "amorphous SiO₂/largely crystalline HfO₂ with an oxide layer of V", "family": "dipole layers between amorphous silica and largely crystalline hafnia", "design": {"dopant": "V", "codopant": null, "share": 50}, "added_cations_1e14_per_cm2": {"V": 7.26}, "method": "Learned potentials made this structure. NEP89 quenched the two films, and PET-MAD relaxed them, and then, with every mass set to 25 u, melted the middle of the stack at 5000 K, held it at 3200 K for 4.5 ps, cooled it to 1400 K in 9 ps and then to 100 K, and relaxed it. r²SCAN at 500 eV (PAW, Γ point, dipole correction) then relaxed it for up to 12 steps, towards 0.12 eV/Å. Atoms tagged 0 stayed where the potentials put them, and those tagged 2 moved as one body. The undoped stacks' and crystalline oxides' values were calculated beforehand in the DFT code, with the same PAW files. A threshold shift is the vacuum step of a blank, which is the same stack with a layer of HfO₂, less this stack's.", "check_against_measurements": "This method missed its check: for six elements, differences between mean shifts were 0.32 V off, where 0.25 was allowed and predicting no change gives 0.44. That supports a large change's direction, and not its size. The other quantities are unchecked. No measured shift was compared for V.", "limits": "There is no silicon channel, gate metal or fixed charge, and the layer was put at the interface by hand. The potentials have no explicit long-range electrostatics. PET-MAD's energies favour large dipoles more than r²SCAN's do, so it probably exaggerates differences between layers. The slab's free faces can set its gap. The melt's height is fixed by an assumed volume for each oxide, which the added thickness mostly repeats.", "note": "This is one small glass. Its step scatters from glass to glass by 0.6 to 1.2 V, depending on the layer, so only the mean of many is a prediction. A state's shares are as the DFT code divides it among the atoms, and another division would give other shares.", "zero_of_the_shifts": "The blank only adds HfO₂ to HfO₂, which should shift nothing, yet its vacuum step lies 0.26 ± 0.05 V from that of the stack with no layer, for an unknown cause. So the zero of these shifts is unsure by about that much, and those from the blank were mostly more negative than the measured ones.", "threshold_shift_of_all_cells_V": {"mean": -0.254, "standard_error": 0.067, "cells": 125, "mean_from_the_stack_with_no_layer": 0.003}, "r2SCAN": {"vacuum_step_hafnia_less_silica_eV": -1.831, "slab_gap_eV": 1.758, "highest_filled_state_shares": {"O": 0.95, "Si": 0.04, "Hf": 0.0, "V": 0.01}, "lowest_empty_state_shares": {"O": 0.24, "Si": 0.0, "Hf": 0.03, "V": 0.73}, "threshold_shift_V": 0.212, "largest_force_left_eV_per_angstrom": 0.046, "dopants": {"V": {"effective_coordination_number": 4.25, "oxygen_bond_angstrom": 1.753, "share_of_its_oxygens_on_Si": 0.21, "share_of_its_oxygens_on_Hf": 0.67}}, "Si_O_Si_bridges": 43, "oxygens_on_one_Si": 10, "O_O_bonds": 0}, "structure_from_the_learned_potentials": {"cell_angstrom": [10.5, 10.5, 30.0], "elements": "O O O O O O Si Si O Si Si O Si Si O O O Si O O O O O Si O Si O O O O O O Si O O Si Si Si O Si O O O O Si O O O Si O O Si Si Si O Si O O O Si O Si O O O Si O O O Si O O O Hf O Hf O O Hf O O O O O Hf Hf O O O O O O Hf O Hf O O O O Hf O O O O O O Hf Hf Hf Hf O O Hf O O O Hf Hf O O O Hf O O O Hf Hf Hf O Hf O O O Hf Hf O O Hf O O O O O Hf O O O O O O V V O O O V O V V O O V O V O V O O O O O O", "tags": "0100101101011100000011111000011001011101100101010000111000100011111111112112211222121222121121121111222111121211222221222121222221211211121121111111111111111111111111111111", "positions_angstrom": [[6.141, 8.973, 7.368], [1.987, 4.217, 10.268], [9.391, 1.949, 9.128], [10.166, 5.298, 6.322], [0.718, 7.588, 9.842], [6.963, 2.756, 8.481], [8.333, 3.214, 9.267], [8.159, 9.995, 12.427], [1.742, 6.793, 5.55], [4.005, 8.778, 10.596], [8.683, 5.002, 6.928], [8.819, 0.198, 11.143], [8.902, 3.47, 12.265], [1.469, 9.433, 12.442], [5.403, 3.307, 6.523], [3.148, 7.397, 7.727], [1.824, 9.548, 8.051], [3.17, 6.574, 6.322], [3.683, 3.306, 8.501], [4.172, 9.455, 9.118], [5.117, 9.314, 11.621], [8.067, 4.206, 13.422], [9.099, 6.509, 11.294], [3.502, 3.621, 10.108], [4.2, 7.194, 10.314], [0.199, 6.823, 6.072], [8.494, 9.266, 6.644], [4.538, 7.1, 5.594], [6.724, 8.22, 5.073], [3.655, 2.39, 11.142], [2.43, 3.938, 12.81], [7.877, 6.436, 6.707], [0.592, 8.653, 8.638], [9.164, 1.99, 12.839], [10.077, 9.801, 9.122], [9.032, 0.409, 9.575], [0.112, 7.13, 11.261], [5.325, 10.234, 12.938], [7.638, 0.006, 8.882], [7.539, 6.971, 11.556], [0.637, 6.213, 14.996], [3.407, 5.007, 6.574], [8.854, 4.558, 8.502], [1.191, 6.132, 11.911], [5.357, 8.448, 6.011], [6.573, 6.317, 12.672], [4.016, 9.436, 6.353], [0.926, 0.482, 12.391], [8.147, 7.855, 5.862], [7.968, 3.675, 6.243], [6.979, 1.038, 6.535], [7.304, 10.127, 7.356], [10.233, 0.958, 13.403], [5.234, 6.002, 9.905], [4.256, 0.911, 13.033], [4.506, 4.257, 7.49], [0.11, 7.644, 7.474], [5.345, 5.358, 8.403], [5.233, 9.344, 14.306], [3.329, 9.028, 7.802], [9.567, 7.525, 5.094], [6.842, 2.643, 6.871], [8.076, 3.468, 10.847], [6.84, 0.304, 12.868], [2.576, 9.144, 11.302], [1.642, 2.213, 15.478], [4.617, 4.704, 10.661], [1.781, 9.063, 13.973], [6.726, 6.607, 10.191], [1.384, 4.534, 11.748], [0.144, 8.465, 12.182], [9.284, 10.106, 13.68], [10.394, 3.531, 24.925], [5.223, 0.994, 20.695], [0.237, 5.937, 17.687], [10.392, 10.221, 23.4], [5.143, 9.103, 23.112], [6.983, 7.779, 21.095], [1.604, 6.403, 20.681], [5.142, 6.381, 22.913], [5.143, 3.851, 23.103], [6.89, 3.532, 24.923], [7.729, 10.45, 19.084], [8.642, 9.106, 23.107], [5.166, 6.356, 20.841], [6.892, 4.97, 23.393], [10.395, 6.337, 24.865], [10.39, 1.088, 24.877], [5.205, 9.814, 19.403], [1.642, 9.101, 23.108], [4.02, 6.368, 17.605], [3.364, 2.366, 20.449], [1.642, 7.629, 24.497], [10.223, 10.139, 18.132], [10.458, 8.072, 18.212], [8.643, 3.856, 23.111], [3.461, 10.488, 21.353], [3.549, 7.559, 20.665], [0.995, 1.78, 19.115], [8.48, 1.098, 20.728], [5.15, 1.13, 22.916], [8.642, 6.384, 22.91], [3.389, 8.777, 24.927], [6.98, 5.15, 21.232], [7.854, 1.665, 16.939], [5.036, 4.648, 19.699], [7.083, 3.761, 19.573], [1.642, 2.382, 24.502], [8.753, 6.449, 20.731], [5.142, 7.63, 24.5], [5.284, 0.924, 16.403], [2.96, 2.336, 14.611], [10.395, 4.968, 23.394], [3.393, 6.335, 24.869], [1.647, 6.378, 22.911], [10.391, 8.779, 24.924], [3.392, 10.216, 23.399], [3.689, 8.267, 18.697], [6.892, 6.338, 24.868], [6.893, 8.78, 24.926], [8.644, 1.136, 22.916], [6.42, 5.041, 14.105], [1.644, 3.849, 23.107], [5.935, 1.955, 18.816], [3.394, 3.529, 24.924], [3.393, 4.967, 23.394], [8.642, 7.634, 24.495], [5.144, 2.384, 24.498], [3.395, 1.087, 24.868], [1.78, 0.902, 20.821], [1.638, 1.129, 22.919], [10.36, 7.629, 20.301], [6.684, 9.475, 16.898], [6.893, 10.222, 23.401], [0.329, 8.177, 15.068], [8.739, 2.643, 19.623], [1.157, 3.615, 16.161], [8.643, 2.383, 24.502], [6.437, 4.696, 17.624], [10.382, 5.316, 21.304], [6.897, 1.089, 24.876], [1.843, 7.464, 18.899], [1.197, 8.643, 16.664], [7.962, 6.241, 17.157], [6.842, 10.284, 21.275], [2.278, 10.107, 19.118], [4.745, 4.752, 15.534], [8.209, 7.886, 18.861], [5.114, 3.51, 13.28], [1.946, 1.119, 16.653], [0.196, 5.09, 16.255], [4.718, 4.896, 17.183], [10.379, 0.253, 21.207], [1.85, 4.68, 19.515], [9.277, 7.722, 16.463], [6.76, 0.824, 17.683], [0.352, 1.551, 14.749], [5.257, 9.783, 16.018], [3.347, 3.938, 19.658], [3.978, 9.059, 16.839], [6.722, 2.339, 21.105], [6.822, 8.797, 19.681], [8.362, 5.349, 19.088], [3.743, 2.643, 12.978], [3.644, 3.645, 17.929], [1.195, 0.478, 18.071], [3.377, 5.156, 21.308], [10.395, 3.967, 11.936], [9.038, 4.782, 16.178], [5.658, 7.481, 19.079], [7.748, 8.497, 12.05], [6.904, 6.315, 15.535]]}, "structure_after_r2SCAN": {"cell_angstrom": [10.5, 10.5, 30.0], "elements": "O O O O O O Si Si O Si Si O Si Si O O O Si O O O O O Si O Si O O O O O O Si O O Si Si Si O Si O O O O Si O O O Si O O Si Si Si O Si O O O Si O Si O O O Si O O O Si O O O Hf O Hf O O Hf O O O O O Hf Hf O O O O O O Hf O Hf O O O O Hf O O O O O O Hf Hf Hf Hf O O Hf O O O Hf Hf O O O Hf O O O Hf Hf Hf O Hf O O O Hf Hf O O Hf O O O O O Hf O O O O O O V V O O O V O V V O O V O V O V O O O O O O", "tags": "0100101101011100000011111000011001011101100101010000111000100011111111112112211222121222121121121111222111121211222221222121222221211211121121111111111111111111111111111111", "positions_angstrom": [[6.141, 8.973, 7.368], [2.105, 4.329, 10.271], [9.391, 1.949, 9.128], [10.166, 5.298, 6.322], [0.751, 7.563, 9.828], [6.963, 2.756, 8.481], [8.34, 3.205, 9.264], [8.229, 10.05, 12.385], [1.742, 6.793, 5.55], [4.055, 8.764, 10.594], [8.683, 5.002, 6.928], [8.904, 0.302, 11.14], [9.059, 3.42, 12.206], [1.56, 9.315, 12.494], [5.403, 3.307, 6.523], [3.148, 7.397, 7.727], [1.824, 9.548, 8.051], [3.17, 6.574, 6.322], [3.683, 3.306, 8.501], [4.172, 9.455, 9.118], [5.166, 9.307, 11.618], [8.227, 4.14, 13.385], [9.154, 6.529, 11.325], [3.566, 3.625, 10.111], [4.259, 7.18, 10.316], [0.199, 6.823, 6.072], [8.494, 9.266, 6.644], [4.538, 7.1, 5.594], [6.724, 8.22, 5.073], [3.681, 2.377, 11.137], [2.452, 3.901, 12.808], [7.877, 6.436, 6.707], [0.592, 8.653, 8.638], [9.519, 2.057, 12.909], [10.077, 9.801, 9.122], [9.041, 0.417, 9.56], [0.16, 7.15, 11.269], [5.432, 10.244, 12.912], [7.638, 0.006, 8.882], [7.607, 7.008, 11.59], [1.597, 5.532, 15.296], [3.407, 5.007, 6.574], [8.854, 4.558, 8.502], [1.234, 6.172, 12.004], [5.357, 8.448, 6.011], [6.75, 6.382, 12.815], [4.016, 9.436, 6.353], [1.118, 0.375, 12.613], [8.147, 7.855, 5.862], [7.968, 3.675, 6.243], [6.979, 1.038, 6.535], [7.304, 10.127, 7.356], [10.361, 0.868, 13.534], [5.282, 5.981, 9.916], [4.325, 0.876, 13.056], [4.506, 4.257, 7.49], [0.11, 7.644, 7.474], [5.345, 5.358, 8.403], [5.522, 9.306, 14.268], [3.329, 9.028, 7.802], [9.567, 7.525, 5.094], [6.842, 2.643, 6.871], [8.117, 3.388, 10.864], [6.903, 0.39, 12.772], [2.631, 9.092, 11.309], [1.904, 1.786, 15.582], [4.711, 4.668, 10.67], [1.969, 8.711, 13.934], [6.765, 6.553, 10.271], [1.462, 4.576, 11.737], [0.182, 8.51, 12.13], [9.267, 10.153, 13.656], [11.256, 2.864, 24.929], [6.066, 0.374, 20.718], [0.894, 5.406, 17.984], [11.254, 9.555, 23.404], [6.005, 8.437, 23.116], [7.81, 7.119, 21.105], [2.418, 5.766, 20.713], [6.004, 5.715, 22.917], [6.005, 3.185, 23.107], [7.753, 2.866, 24.926], [8.49, 9.896, 19.039], [9.504, 8.44, 23.111], [6.046, 5.747, 20.837], [7.754, 4.304, 23.397], [11.257, 5.671, 24.869], [11.252, 0.422, 24.881], [6.046, 9.203, 19.4], [2.504, 8.435, 23.112], [4.728, 5.758, 17.833], [4.208, 1.747, 20.524], [2.504, 6.963, 24.501], [11.028, 9.59, 18.308], [11.226, 7.524, 18.354], [9.506, 3.19, 23.115], [4.317, 9.832, 21.348], [4.44, 6.932, 20.69], [1.896, 1.19, 19.091], [9.349, 0.481, 20.695], [6.012, 0.464, 22.92], [9.505, 5.717, 22.914], [4.252, 8.111, 24.931], [7.838, 4.468, 21.27], [8.453, 1.198, 16.924], [5.885, 4.014, 19.748], [7.898, 3.118, 19.574], [2.505, 1.716, 24.506], [9.569, 5.789, 20.772], [6.004, 6.964, 24.504], [5.775, 0.421, 16.648], [3.04, 2.288, 14.609], [11.257, 4.302, 23.398], [4.255, 5.668, 24.873], [2.509, 5.712, 22.915], [11.253, 8.112, 24.928], [4.254, 9.549, 23.403], [4.486, 7.675, 18.738], [7.754, 5.672, 24.872], [7.755, 8.113, 24.93], [9.506, 0.47, 22.92], [6.644, 4.949, 14.108], [2.506, 3.183, 23.111], [6.67, 1.373, 18.895], [4.256, 2.862, 24.928], [4.256, 4.301, 23.398], [9.504, 6.967, 24.499], [6.006, 1.718, 24.502], [4.257, 0.42, 24.872], [2.654, 0.266, 20.795], [2.501, 0.463, 22.923], [11.122, 7.034, 20.416], [7.412, 9.097, 16.673], [7.755, 9.555, 23.405], [1.177, 7.48, 15.278], [9.589, 2.044, 19.609], [1.56, 2.988, 16.646], [9.505, 1.717, 24.506], [7.158, 4.102, 17.587], [11.213, 4.66, 21.296], [7.759, 0.422, 24.88], [2.619, 6.943, 19.049], [2.029, 8.089, 16.835], [8.547, 5.81, 17.201], [7.71, 9.611, 21.254], [3.174, 9.544, 19.056], [5.262, 4.298, 15.626], [9.023, 7.391, 18.854], [5.16, 3.523, 13.209], [2.413, 0.501, 16.47], [0.849, 4.568, 16.536], [5.438, 4.322, 17.268], [11.248, -0.354, 21.199], [2.674, 4.045, 19.562], [10.074, 7.18, 16.498], [7.451, 0.266, 17.682], [0.492, 1.313, 14.949], [5.852, 9.375, 15.998], [4.178, 3.32, 19.731], [4.784, 8.382, 16.838], [7.614, 1.675, 21.126], [7.651, 8.232, 19.714], [9.01, 4.821, 19.087], [3.798, 2.621, 12.958], [4.459, 3.016, 17.996], [2.002, -0.117, 18.041], [4.215, 4.527, 21.311], [10.453, 4.039, 11.728], [9.687, 4.427, 16.235], [6.545, 6.893, 19.041], [7.787, 8.573, 11.945], [7.376, 5.976, 15.66]]}, "run_times": ["melt and quench of 2 cells with the learned potential PET-MAD, 64 runs (172 atoms): 2,081 to 5,936 s each on 4 vCPUs (AMD EPYC, Intel Xeon).", "r²SCAN relaxation, 128 runs (172 atoms): 104 to 733 s each on 16 vCPUs (AMD EPYC, Intel Xeon).", "HSE06 single point, 4 runs (172 atoms): 557 to 805 s each on 16 vCPUs (AMD EPYC)."]}